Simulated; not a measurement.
{"formula": "Ag2Co2GeO6", "space_group": "C2/m", "property": "electric field gradients and quadrupole couplings", "method": {"name": "r²SCAN+U (U = 2.3 eV on Co)", "program": "dft", "known_error": "In our tests on 74 crystals, none a known magnet or with a U, 83 quadrupole couplings lay typically 10% from the measured ones, but small ones can be far off, and in four salts with nearly degenerate d orbitals Fe's Mössbauer splittings were mostly 1.6 to 3 times too large."}, "notes": ["The gradients are for atoms at rest. Vzz is the tensor's principal value of largest size. A coupling is the size of eQVzz/h, for the isotope's tabulated quadrupole moment Q (Stone, IAEA, INDC(NDS)-0833, 2021). A site's number counts its element's sites in the structure's order.", "The remaining notes are on the crystal's structure and ground state.", "r²SCAN+U puts Cu's and Ag's filled d levels too high, so such a compound's gap is typically 0.8 to 1.5 eV too narrow, and can close."], "caution": "Some of these results are doubtful; see the notes after them.", "structure": {"cell": {"a": 4.937, "b": 8.486, "c": 6.372, "beta": 112.97}, "sites": [["Ag", "4g", 0, 0.3276, 0], ["Co", "4h", 0, 0.3331, 0.5], ["Ge", "2c", 0, 0, 0.5], ["O", "4i", 0.4123, 0, 0.6686], ["O", "8j", 0.0814, 0.1674, 0.3322]], "relaxed_in": "r²SCAN+U (U = 2.3 eV on Co)", "starting_structure": "a calculated one from the Alexandria database"}, "values": {"sites": {"Ag": {"Vzz_1e21_V_per_m2": 10.4, "asymmetry": 0.46}, "Co": {"Vzz_1e21_V_per_m2": -1.25, "asymmetry": 0.25, "Vzz_axis": "at 55° to its shortest bond (to O)", "isotope": "59Co", "quadrupole_coupling_size_MHz": 12.7, "highest_NQR_line_MHz": 2.7}, "Ge": {"Vzz_1e21_V_per_m2": 3.94, "asymmetry": 0.39, "isotope": "73Ge", "quadrupole_coupling_size_MHz": 18.7, "highest_NQR_line_MHz": 3.07}, "O1": {"Vzz_1e21_V_per_m2": -1.37, "asymmetry": 0.85, "isotope": "17O", "quadrupole_coupling_size_MHz": 0.847, "highest_NQR_line_MHz": 0.229}, "O2": {"Vzz_1e21_V_per_m2": -2.47, "asymmetry": 0.57, "isotope": "17O", "quadrupole_coupling_size_MHz": 1.53, "highest_NQR_line_MHz": 0.433}}}, "ground_state": {"method": "r²SCAN+U", "program": "dft", "energy_above_hull_meV_per_atom": 69, "magnetic_order": "none"}, "notes_on_the_results": {"notes": ["By Löwdin's projections, Co's d orbitals hold 7.30 electrons, and dxy + dx²−y² − (dxz + dyz)/2 − dz² is −0.11, with z along the axis of Vzz. These counts move charge from anions to cations, so they compare only between sites with like neighbours, and to about 0.03 electron. A positive imbalance makes Vzz more positive, but uneven p orbitals, which aren't counted, often outweigh it.", "Where the asymmetry is near 1, Vzz's sign and axis say little."]}, "run_times": {"this_property": ["r²SCAN+U single point with electric field gradients (11 atoms, 288 k-points): 20 s on 4 vCPUs (AMD EPYC).", "r²SCAN+U single point (11 atoms, 288 k-points): 28 s on 4 vCPUs (AMD EPYC).", "Together these used 3.2 vCPU-minutes."]}}